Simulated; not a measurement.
{"formula": "TlMnCrI6", "space_group": "P312", "property": "magnetic ordering temperature, exchange couplings and magnons", "method": {"name": "r²SCAN+U+rVV10 (U = 1.7 eV on Mn and 1 eV on Cr) fit to collinear orders' energies, with a classical Monte Carlo", "program": "The DFT code and UppASD 6.0.2", "known_error": "On oxides and fluorides with a U it was mostly too low, and came within a quarter of the measured ordering temperature for 7 of 9 in our first test but only 1 of 11 in a second, where it gave 0.1 to 2 times the measured one, and it was far too high for a ferromagnetic iodide."}, "notes": ["These values belong to the calculated collinear order, which may well not be the real one, and another order would have others.", "The couplings are from the energies of collinear orders, with the relaxed crystal held. 14 runs were made, in cells of up to 18 atoms. The k-meshes have 32 to 64 points.", "The Curie–Weiss temperature is much rougher than an ordering temperature, and can have the wrong sign where couplings compete.", "With a U the couplings and magnons may still be too strong. Classical spins order too low, which can hide that in the temperature.", "The values leave out spin–orbit coupling.", "The remaining notes are on the crystal's structure and ground state.", "In our tests on five chlorides and bromides, the gap in r²SCAN with a U was up to 1.5 eV too narrow.", "With spin–orbit coupling a gap in r²SCAN+U+rVV10 is usually too narrow, so it needn't be nearer the real one than the gap without.", "r²SCAN+U+rVV10 can choose the wrong magnetic order, or give one to a crystal that really has none."], "caution": "Some of these results are doubtful; see the notes after them.", "values": {"curie_temperature_K": null}, "structure": {"cell": {"a": 7.309, "c": 7.376}, "sites": [["Tl", "1a", 0, 0, 0], ["Mn", "1d", "1/3", "2/3", 0.5], ["Cr", "1f", "2/3", "1/3", 0.5], ["I", "6l", 0.375, 0.0137, 0.2811]], "relaxed_in": "r²SCAN+U+rVV10 (U = 1.7 eV on Mn and 1 eV on Cr)", "starting_structure": "a calculated one from the Alexandria database"}, "ground_state": {"method": "r²SCAN+U+rVV10", "program": "dft", "energy_above_hull_meV_per_atom": 55, "magnetic_order": "ferromagnetic", "kind_of_order_is_decided_in_this_method": false}, "notes_on_the_results": {"notes": ["The fit is too poor for any of the figures below to be given as a value. Such a misfit comes from couplings of more than two spins, from orbitals that are filled differently in different orders, or from longer couplings than could be fitted.", "They are fitted to E = −Σ J e·e over pairs of unit vectors, so a positive J favours parallel spins. There are 7 couplings, out to 8.5 Å, which take in those of longer bonds. Of the couplings, 6 are too small to tell from none, and taken as none. The fit misses the energies by 0.70 meV per spin, where those energies span 8.3 meV per spin. The spins are Mn 5.0 and Cr 3.0 μB, by the orders' net moments.", "The chief couplings in meV, each with the first atom's number of such neighbours: Mn–Cr +2.37 (3 at 4.22 Å).", "All of one atom's couplings add up to: Mn +7.11, Cr +7.11 meV.", "In the model this order is stable against every small turn, so no spiral, canting or other order lies lower.", "In a classical Monte Carlo (UppASD) it orders at 10.0 K, against 28 K in mean field. In one direction its order has next to no stiffness, since its layers or chains are hardly coupled or since couplings cancel, and a lone layer or chain of such spins never quite orders. So the Monte Carlo's figure is only an estimate: the temperature at which the order spreads across the finite sample that was simulated, or across one of its layers. Whether and where the real crystal orders would depend on its anisotropy and on quantum fluctuations, which are left out. The Curie–Weiss temperature is +24 K for these classical spins.", "Magnons, by UppASD's linear spin-wave theory without anisotropy: their band is 7.6 meV wide, and some spins twist almost freely, at least in one direction, so no stiffness is given for the long waves.", "With the same couplings, quantum spins that all had one S would have mean-field and Curie–Weiss temperatures (S + 1)/S times as large as these classical ones. But the model's moments differ in size, and if the real spins do too, no such factor holds.", "The remaining notes are on the crystal's structure and ground state.", "The magnetic order is undecided, since the lowest states are too close to rank with confidence.", "The gap depends on the order: in r²SCAN+U+rVV10 and on the same k-points, another state, with opposed spins and no net moment, has a gap that is 0.26 eV wider."]}, "run_times": {"this_property": ["r²SCAN+U+rVV10 single point, 12 runs (18 atoms, spin-polarised): from 11 s (32 k-points) to 49 s (36 k-points) on 16 vCPUs (Intel Xeon), summing to 6.0 min.", "r²SCAN+U+rVV10 single point, 2 runs (9 atoms, 4×4×4 k-mesh, spin-polarised): 25 to 27 s each on 4 vCPUs (Intel Xeon).", "UppASD, classical Heisenberg Monte Carlo temperature scan with the model's ground state and spin waves (2 spins and 3 couplings per cell, supercells of some thousands of spins): 24 s on 16 vCPUs (Intel Xeon).", "Together these used 1.8 vCPU-hours."]}}